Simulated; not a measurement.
{"formula": "LiSrGaP2", "space_group": "C2/m", "property": "band gap", "method": {"name": "HSE06, without phonons or spin–orbit coupling, but for the values that name the coupling", "program": "dft", "known_error": "In our tests on 150 semiconductors to which it gave 1 to 4 eV, HSE06 missed the measured gap by 0.3 eV on average, and was up to about 1 eV too narrow in ionic ones."}, "notes": ["Coordinates of k are in the reciprocal axes of the conventional cell."], "structure": {"cell": {"a": 13.013, "b": 4.015, "c": 9.755, "beta": 124.55}, "sites": [["Li", "4i", 0.1483, 0, 0.4273], ["Sr", "4i", 0.3106, 0, 0.8564], ["Ga", "4i", 0.4638, 0, 0.3161], ["P", "4i", 0.0612, 0, 0.8464], ["P", "4i", 0.3362, 0, 0.419]], "relaxed_in": "r²SCAN", "starting_structure": "a calculated one from the Alexandria database"}, "values": {"band_gap_eV": 1.44, "gap_type": "indirect", "valence_top_at": "Γ", "conduction_bottom_at": "zone-boundary point k = (1, 0, 0)", "least_direct_gap_eV": 1.58, "least_direct_gap_at": "Γ", "band_gap_with_spin_orbit_eV": 1.43}, "ground_state": {"method": "r²SCAN", "program": "dft", "energy_above_hull_meV_per_atom": 59, "band_gap_eV": 1.09, "magnetic_order": "none"}, "notes_on_the_results": {"notes": ["The gap with spin–orbit coupling is HSE06's, less the 0.01 eV that the coupling takes from the gap in r²SCAN on this structure.", "The remaining notes are on the crystal's structure and ground state.", "The crystal lies 59 meV per atom above another structure of this formula, one from our own calculations in space group P2_1/c."]}, "run_times": {"this_property": ["HSE06 single point with band energies (10 atoms, 81 k-points, bands at 7 k-points): 20 s on 16 vCPUs (Intel Xeon).", "r²SCAN+SOC single point with band energies (10 atoms, 48 k-points, with a search for the band edges over many further k-points): 9 s on 16 vCPUs (Intel Xeon).", "Together these used 7.7 vCPU-minutes.", "Of these, the runs added for a study of the band edges with spin–orbit coupling (methods run: r²SCAN+SOC) used 2.4 vCPU-minutes.", "A calculation may also rest on runs that weren't added for it."]}}